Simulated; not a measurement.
{"formula": "Ca4Ni2Ga3", "space_group": "C2/m", "property": "optical response and colour of a metal", "method": {"name": "r²SCAN", "program": "dft", "known_error": "In our tests on 21 metals, its reflectance near 633 nm missed the measured one by 4 percentage points in the median, but by 19 to 28 in copper, TiN and AuAl₂, and in an earlier test by 38 in VN."}, "notes": ["The spectrum is that of independent particles, without local fields or spin–orbit coupling. The free electrons' damping isn't calculated, but taken as 0.1 eV. The transitions between bands are smeared by 0.1 eV, and their lifetimes, which would smooth peaks and dips, are left out.", "A reflectance is a flat surface's at normal incidence, and the colour is that of its mirror reflection in daylight. They and ε are means over polarisations. The film is free-standing and has that mean ε, and the sunlight is AM1.5G. The sphere is far smaller than the wavelength, and a value for a range is a mean over photon energy.", "The lowest plasmon is taken as the first energy at which ε₁ rises through zero with an ε₂ under 2, or under 5 if that zero is sharp. The strongest peak of energy loss can lie far higher. Over 8 eV ε₁ often grazes zero, so the plasmon can be many eV wide, and another zero could have counted. Its energy hasn't been tested against measurement."], "structure": {"cell": {"a": 15.626, "b": 3.858, "c": 7.116, "beta": 109.05}, "sites": [["Ca", "4i", 0.2303, 0, 0.1875], ["Ca", "4i", 0.4233, 0, 0.6178], ["Ni", "4i", 0.4158, 0, 0.0518], ["Ga", "2a", 0, 0, 0], ["Ga", "4i", 0.0997, 0, 0.7473]], "relaxed_in": "r²SCAN", "starting_structure": "a calculated one from the Alexandria database"}, "values": {"unscreened_plasma_energy_of_free_electrons_eV": 3.38, "least_unscreened_plasma_energy_over_polarisations_eV": 2.74, "polarisation_of_plasmon_and_onset": "in the direction in which the crystal conducts best", "lowest_plasmon_eV": 12.02, "interband_onset_eV": null, "reflectance_percent": {"450 nm": 50, "550 nm": 55, "633 nm": 57, "650 nm": 58}, "permittivity_at_633_nm": {"ε1": -5.6, "ε2": 12}, "interband_ε2": {"0.5 eV": 68, "0.75 eV": 43, "1 eV": 35, "1.25 eV": 23, "1.5 eV": 17, "2 eV": 12, "3 eV": 7.7, "5 eV": 4.2}, "plasmonic_quality_−ε1/ε2_at_633_nm": 0.46, "colour_CIELAB": {"L*": 79, "a*": 1, "b*": 5, "C*": 5}, "sunlight_absorbed_by_an_opaque_piece_percent": 39, "daylight_through_a_10_nm_film_percent": 37, "width_of_hyperbolic_range_eV": 0.0, "absorption_of_a_small_sphere_in_water_um2_per_um3": {"400 to 700 nm": 27, "700 to 1350 nm": 6.0}, "mean_interband_ε2_from_800_to_2500_nm": 35}, "ground_state": {"method": "r²SCAN", "program": "dft", "energy_above_hull_meV_per_atom": 68, "magnetic_order": "none"}, "notes_on_the_results": {"notes": ["The free electrons' plasma energy is 3.38 eV (4.2 along b, 3.0 at 29° from c and 2.7 at 48° from a). The plasmon is given for light polarised in the direction in which the crystal conducts best. With the transitions between bands, the lowest plasmon lies at 12.02 eV, where that polarisation's ε₁ rises through zero and ε₂, with the free electrons' part, is 0.50.", "For light polarised in the direction in which the crystal conducts best, the ε₂ of the transitions between bands is already over 1 at 0.3 eV, the lowest energy that is looked at, so no onset is given. A clear window, in which it stays under 1 just above the plasmon, is looked for only where the plasmon lies under 5 eV.", "At 633 nm, depending on the polarisation, the reflectance runs from 53 to 62%, a contrast of 9 points.", "The absorption of a small sphere of it in water has no strong, clear peak between 0.5 and 5 eV, but rises to 94 μm² per μm³ by 5 eV. The sphere's plasmon needs ε₁ near −3.5 and a small ε₂.", "From 3.66 eV to 4.12 eV, ε₁ is negative for one polarisation and positive for another, and that is the widest of several such stretches. But to count as hyperbolic it has to be larger in size than ε₂ in both, and no such range is 0.05 eV wide. Within that stretch it comes nearest at 3.88 eV, where ε is −3.3 + 5.0i along b and 0.48 + 5.8i at 46° from c."]}, "run_times": {"this_property": ["r²SCAN single point with independent-particle optics (9 atoms, 405 k-points, 147 bands, k·p interpolation between the k-points): 58 s on 16 vCPUs (AMD EPYC)."]}}